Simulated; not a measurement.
{"reaction": "Se(SMe)2 → Se(SMe) + SMe", "what": "Loss of SMe from bis(methanethiolato)selenium as a radical, in the gas", "ligands": {"SMe": "methanethiolato"}, "about": "Each species is calculated as one uncharged molecule in vacuum, in its lowest form found, whatever its form in a real solid, liquid or vapour. Molecules are chosen to fill series, and some have never been made.", "series": ["Loss of SMe from M(SMe)2 as a radical, in the gas", "Loss of X from SeX2 as a radical, in the gas", "Loss of SMe from Se(SMe)Z as a radical, in the gas"], "method": {"program": "The DFT code, in Gaussian basis sets, with all electrons and scalar relativity (X2C).", "structures": "Shapes, conformers and spins were searched with the learned potential OrbMol-v2. The lowest few of each spin were then relaxed in PBE0-D3(BJ), which also gave the harmonic vibrations. That used x2c-TZVPPall on C and H, and the energies' basis on other atoms.", "energies": "Single points on those structures, each with a search for lower electronic states, in x2c-TZVPPall (quadruple zeta from K on) with added diffuse functions, and with no counterpoise correction. Open shells are unrestricted, and so is a singlet where that lowers it. Each species has the spin that is lowest in ωB97M-V, which is the main method. ωB97M(2) is a double hybrid.", "CCSD(T)": "On restricted Hartree–Fock orbitals, in x2c-TZVPPall, plus MP2's change on going to x2c-QZVPPall with added diffuse functions. Hf to Hg instead have cc-pwCVTZ-PP and cc-pwCVQZ-PP, with core potentials. The valence is correlated, with any shells just under it, and the rest is frozen. It isn't extrapolated to a complete basis.", "thermal_terms": "An ideal gas at 1 bar, of rigid rotors with PBE0-D3(BJ)'s unscaled harmonic vibrations. The entropy of modes under about 100 cm⁻¹ is damped by Grimme's formula. Only one conformer counts, so entropies and free energies of floppy molecules are rough. All the methods share these terms, and the spin–orbit shift.", "charges_and_bond_orders": "Intrinsic charges and spin populations come from the DFT code's own form of intrinsic atomic orbitals, and bond orders are Wiberg–Mayer indices in similar orbitals.", "spin_orbit_coupling": "Only degenerate radicals' first-order lowering is counted, from their PBE0 orbitals, or for a free atom from the DFT code's built-in PBE atom."}, "check_against_measurements": "This reaction counts as unchecked, as the check had too few cases like it. On 36 measured main-group bond enthalpies (nearly all to H, halogens or alkyls, and none of them to Ga or In), ωB97M-V is off by a mean of 10 kJ/mol (3.1%), and passes the marks that were set beforehand.", "check_of_the_search": "Of 139 random reactions that were searched again, with 2.5 times the effort and other random starts, 0 of 263 species and 2 of 32 saddles came out over 4 kJ/mol lower. The largest fall in a barrier was 41 kJ/mol (13%). The reaction enthalpies moved by a mean of 0.1 kJ/mol (0.04%). That leaves out 1 whose repeat hadn't ended.", "products_less_reactants": {"enthalpy_at_298_K_kJ_per_mol": {"ωB97M-V": 204.4, "PBE0-D3(BJ)": 206.1, "r²SCAN-D4": 197.9, "ωB97M(2)": 209.5, "CCSD(T)": 204.5}, "agreement": "The 5 values agree on its sign. They span 12 kJ/mol, or 6% of ωB97M-V's.", "its_parts_kJ_per_mol": {"ωB97M-V electronic energy": 215.9, "spin–orbit shift": -2.2, "PBE0-D3(BJ) zero-point energy": -10.6, "heating to 298 K": 1.3}, "PBE0-D3(BJ)_entropy_at_298_K_J_per_mol_K": 169, "ωB97M-V_Gibbs_energy_at_1_bar_kJ_per_mol": {"298 K": 154, "500 K": 119, "700 K": 84}, "D3(BJ)_dispersion's_part_of_PBE0's_value_kJ_per_mol": 11.5}, "the_broken_bond_in_PBE0-D3(BJ)": {"ligand": "SMe", "distances_Å": {"Se–S": 2.182}, "bond_order": 1.0, "relaxed_force_constant_N_per_m": 211, "ligand's_intrinsic_charge_e": -0.04, "ligand's_Bader_charge_e": -0.1, "electronic_energy_to_part_the_unrelaxed_fragments_kJ_per_mol": 224, "their_relaxation_afterwards_kJ_per_mol": {"the rest": -6, "the ligand": -1}}, "ceilings_on_the_rate": {"method": "A rough ceiling, as no path was searched: the equilibrium constant, times the rate at which the two products would rejoin if every collision of hard spheres 5 Å across did so, and at most kT/h. A barrier to rejoining, a change of spin or the need to line up makes the real rate lower, perhaps by powers of ten. It's the forward rate alone, in the high-pressure limit, so a small molecule at a reactor's pressure can be far slower, and a surface far faster. The rates aren't checked against measurements, and an error of 10 kJ/mol changes one 8-fold at 300 °C. The methods share their entropies, whose error can be tenfold too, and isn't in the spread.", "200 °C": {"log10_of_the_rate_per_s": {"ωB97M-V": -3.8, "PBE0-D3(BJ)": -4.0, "r²SCAN-D4": -3.1, "ωB97M(2)": -4.4, "CCSD(T)": -3.8}, "spread_across_methods_in_powers_of_ten": 1.3, "in_ωB97M-V": {"set_by": "the products' parting", "ΔH_kJ_per_mol": 203, "log10_of_the_prefactor_of_exp(−ΔH/RT)_per_s": 18.6}}, "300 °C": {"log10_of_the_rate_per_s": {"ωB97M-V": 0.1, "PBE0-D3(BJ)": 0.0, "r²SCAN-D4": 0.7, "ωB97M(2)": -0.3, "CCSD(T)": 0.1}, "spread_across_methods_in_powers_of_ten": 1.1, "in_ωB97M-V": {"set_by": "the products' parting", "ΔH_kJ_per_mol": 202, "log10_of_the_prefactor_of_exp(−ΔH/RT)_per_s": 18.5}}, "400 °C": {"log10_of_the_rate_per_s": {"ωB97M-V": 2.9, "PBE0-D3(BJ)": 2.8, "r²SCAN-D4": 3.4, "ωB97M(2)": 2.5, "CCSD(T)": 2.9}, "spread_across_methods_in_powers_of_ten": 0.9, "in_ωB97M-V": {"set_by": "the products' parting", "ΔH_kJ_per_mol": 201, "log10_of_the_prefactor_of_exp(−ΔH/RT)_per_s": 18.5}}}, "species": [{"species": "Se(SMe)2", "name": "bis(methanethiolato)selenium", "formula": "C2H6S2Se", "spin": "singlet", "starts_relaxed": {"by the learned potential": 32, "by DFT, until clearly higher": 1}, "in_PBE0-D3(BJ)": {"bonds_to_the_centre": [{"ligand": "SMe", "count": 2, "distances_Å": {"Se–S": 2.182}, "bond_order": 1.0, "relaxed_force_constant_N_per_m": 211, "ligand's_intrinsic_charge_e": -0.04}], "angles_degrees": {"S–Se–S": [104]}, "centre's_charge_e": {"intrinsic": 0.08, "Bader": 0.21}, "dipole_moment_D": 0.93, "highest_filled_level_eV": -6.65, "orbital_gap_eV": 5.44, "zero_point_energy_kJ_per_mol": 205.9, "entropy_at_298_K_J_per_mol_K": 382, "strongest_harmonic_infrared_bands_[cm⁻¹,km/mol]": [[382, 20], [963, 18], [1451, 19], [1469, 19], [3056, 32]], "atoms_Å": "Se 0.000 0.000 0.000; C 2.819 -1.213 -0.537; S 1.518 -1.404 0.698; H 3.624 -1.890 -0.244; H 2.458 -1.482 -1.527; H 3.193 -0.190 -0.532; C 0.320 1.979 2.386; S 0.739 1.953 0.632; H -0.756 1.900 2.530; H 0.835 1.173 2.906; H 0.671 2.938 2.772"}}, {"species": "Se(SMe)", "name": "(methanethiolato)selenium", "formula": "CH3SSe", "spin": "doublet", "⟨S²⟩_in_ωB97M-V": 0.755, "starts_relaxed": {"by the learned potential": 24, "by DFT, until clearly higher": 3}, "in_PBE0-D3(BJ)": {"bonds_to_the_centre": [{"ligand": "SMe", "count": 1, "distances_Å": {"Se–S": 2.099}, "bond_order": 1.43, "relaxed_force_constant_N_per_m": 311, "ligand's_intrinsic_charge_e": 0.15}], "centre's_charge_e": {"intrinsic": -0.15, "Bader": 0.0}, "centre's_intrinsic_spin_population": 0.69, "dipole_moment_D": 2.18, "highest_filled_level_eV": -6.54, "orbital_gap_eV": 3.04, "zero_point_energy_kJ_per_mol": 102.0, "entropy_at_298_K_J_per_mol_K": 307, "strongest_harmonic_infrared_bands_[cm⁻¹,km/mol]": [[711, 4], [1331, 5], [1447, 12], [1459, 5], [3060, 8]], "atoms_Å": "Se 0.000 0.000 0.000; C 2.399 -0.995 1.724; S 1.996 0.326 0.560; H 1.746 -0.935 2.592; H 3.436 -0.845 2.027; H 2.290 -1.962 1.238"}}, {"species": "SMe", "name": "methanethiyl radical", "formula": "CH3S", "smiles": "C[S]", "spin": "doublet", "⟨S²⟩_in_ωB97M-V": 0.753}], "run_times": ["search over shapes, conformers and spins, with the learned potential OrbMol-v2, 3 runs (5 to 11 atoms): 11 to 36 s each on 4 vCPUs (AMD EPYC, Intel Xeon).", "PBE0-D3(BJ) relaxations and vibrations, in the DFT code, 3 runs (5 to 11 atoms): 32 to 167 s each on 4 vCPUs (AMD EPYC).", "single points in four functionals, with PBE0's charges and bond orders, in the DFT code, 3 runs (5 to 11 atoms): 24 to 61 s each on 4 vCPUs (AMD EPYC).", "CCSD(T) in a triple-zeta basis, and MP2 in a quadruple-zeta one, in the DFT code (11 atoms): 48 s on 16 vCPUs (AMD EPYC).", "CCSD(T) in a triple-zeta basis, and MP2 in a quadruple-zeta one, in the DFT code (6 atoms): 50 s on 8 vCPUs (AMD EPYC).", "CCSD(T) in a triple-zeta basis, and MP2 in a quadruple-zeta one, in the DFT code (5 atoms): 15 s on 4 vCPUs (AMD EPYC).", "PBE0-D3(BJ) single points of the two unrelaxed fragments, in the DFT code (6 atoms): 7 s on 4 vCPUs (AMD EPYC)."]}